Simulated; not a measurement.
{"formula": "B4C", "space_group": "Cm", "property": "sound speeds, the Debye temperature, and rough estimates of the thermal conductivity", "method": {"name": "Christoffel's equation for sound, starting from the crystal as relaxed in PBE", "program": "dft", "run_in": "PBE", "by_quantity": ["Debye temperature, longitudinal speed of sound, transverse speed of sound: PBE, from the elastic constants"], "in_general": "The elastic constants, from strained cells in the ground state's own method, give the speeds and the Debye temperature. Cahill's model gives the conductivity of a glass, and Slack's formula a rough one for the crystal, with no scattering calculated and the anharmonicity guessed from Poisson's ratio. In our test on 51 measured crystals, with r²SCAN's elastic constants, Slack's was typically off by a factor of 2.6, either way. The ground state's own program gives the stresses. Our own scripts fit the elastic constants to them, and apply the published formulas.", "caveats": ["Real boron carbide has mostly B₁₁C icosahedra and C–B–C chains, and is rhombohedral because the C takes different places in different icosahedra. In this ordered monoclinic model it always takes the same."]}, "values": {"longitudinal_sound_speed_of_a_polycrystal_in_km/s": 14.11, "shear_sound_speed_of_a_polycrystal_in_km/s": 8.87, "Debye_mean_of_the_sound_speeds_in_km/s": 9.72, "highest_sound_speed_in_any_direction_in_km/s": 15.03, "lowest_sound_speed_in_any_direction_in_km/s": 7.84, "acoustic_impedance_of_a_polycrystal_in_MRayl": 35.6, "Debye_temperature_from_the_elastic_constants_in_K": 1495, "least_lattice_thermal_conductivity_at_300_K_by_Cahill's_model_in_W/(m_K)": 1.87, "lattice_thermal_conductivity_at_300_K_by_Slack's_formula_in_W/(m_K)": 92.3}, "structure": {"cell": {"a": 8.776, "b": 5.605, "c": 5.055, "beta": 118.82}, "sites": [["B", "2a", 0, 0, 0], ["B", "2a", 0.1851, 0, 0.6568], ["B", "2a", 0.3831, 0, 0.6309], ["B", "2a", 0.6936, 0, 0.8079], ["B", "4b", 0.0247, 0.1624, 0.324], ["B", "4b", 0.1325, 0.2566, 0.1183], ["B", "4b", 0.2507, 0.2542, 0.5139], ["B", "4b", 0.3564, 0.161, 0.3038], ["C", "2a", 0.1964, 0, 0.9943], ["C", "2a", 0.5724, 0, 0.9232], ["C", "2a", 0.8178, 0, 0.7005]], "relaxed_in": "PBE", "starting_structure": "a calculated one from the Materials Project"}, "notes_on_the_results": {"notes": ["Sound, from the elastic constants by the DFT code's PBE: in a polycrystal 14.11 km/s lengthwise and 8.87 in shear, from a bulk modulus of 238 GPa, a shear modulus of 199 GPa and a density of 2.53 g/cm³. Its acoustic impedance is 35.6 MRayl.", "The three waves' speeds in km/s are 14.07, 8.63 and 8.55 along a; 14.64, 9.52 and 7.89 along b; 13.90, 9.72 and 8.17 along c. Over all directions they range from 7.84 to 15.03.", "Debye temperature: 1495 K, from a mean speed of 9.72 km/s, which is over the single crystal's directions and weights the slowest waves most.", "Cahill's model gives 1.87 W/(m K) at 300 K for the conductivity that its lattice would have as a glass, which is roughly the least that it could have.", "Slack's formula gives 92 W/(m K) at 300 K, for 15 atoms in the primitive cell and a Grüneisen parameter of 1.19, which is only guessed from Poisson's ratio, 0.17. No scattering of phonons was calculated."]}, "run_times": {"this_calculation": ["PBE relaxation in a fixed cell for the elastic constants, 9 runs (15 atoms, 180 k-points): from 5 s (5 steps) to 19 s (6 steps) on 16 vCPUs, summing to 95 s."]}}